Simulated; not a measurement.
{"formula": "SrBiMnSbO6", "space_group": "Pc", "property": "electric field gradients and quadrupole couplings", "method": {"name": "r²SCAN+U (U = 1.7 eV on Mn)", "program": "dft", "known_error": "In our tests on 74 crystals, none a known magnet or with a U, 83 quadrupole couplings lay typically 10% from the measured ones, but small ones can be far off, and in four salts with nearly degenerate d orbitals Fe's Mössbauer splittings were mostly 1.6 to 3 times too large."}, "notes": ["The gradients are for atoms at rest. Vzz is the tensor's principal value of largest size. A coupling is the size of eQVzz/h, for the isotope's tabulated quadrupole moment Q (Stone, IAEA, INDC(NDS)-0833, 2021, and for Bi arXiv:2503.19488). A site's number counts its element's sites in the structure's order. The gradients are calculated with harder PAW data than usual, which can change the gradients at elements other than Bi by about a tenth.", "Spin–orbit coupling is left out, which can move the gradients at and beside Bi and Sb. In our tests it moved some heavy elements' by next to nothing, and Bi's in Bi₂Se₃ by over half.", "The gradients are those of the magnetic state, whose order, uneven filling of the orbitals or slight distortion can give a site a gradient or an asymmetry that the structure's symmetry forbids. Where it makes a site's atoms differ, the largest is given. An NQR line leaves out the hyperfine field of that order, which would split it.", "The remaining notes are on the crystal's structure and ground state.", "In our tests on oxides, the gap in r²SCAN with a U missed measured ones by 0.5 eV on average, and was about as often too wide as too narrow.", "With spin–orbit coupling a gap in r²SCAN+U is usually too narrow, so it needn't be nearer the real one than the gap without.", "r²SCAN+U can choose the wrong magnetic order, or give one to a crystal that really has none."], "caution": "Some of these results are doubtful; see the notes after them.", "structure": {"cell": {"a": 5.585, "b": 5.885, "c": 9.855, "beta": 124.45}, "sites": [["Sr", "2a", 0, 0.2069, 0], ["Bi", "2a", 0.4613, 0.3145, 0.4733], ["Mn", "2a", 0.2394, 0.2383, 0.7476], ["Sb", "2a", 0.7422, 0.2444, 0.2555], ["O", "2a", 0.0011, 0.4873, 0.8103], ["O", "2a", 0.0785, 0.0601, 0.2973], ["O", "2a", 0.4236, 0.43, 0.241], ["O", "2a", 0.5119, 0.0336, 0.7103], ["O", "2a", 0.5696, 0.2939, 0.0176], ["O", "2a", 0.8862, 0.2189, 0.4946]], "relaxed_in": "r²SCAN+U (U = 1.7 eV on Mn)", "starting_structure": "a calculated one from the Alexandria database"}, "values": {"sites": {"Sr": {"Vzz_1e21_V_per_m2": -3.99, "asymmetry": 0.92, "isotope": "87Sr", "quadrupole_coupling_size_MHz": 29.4, "highest_NQR_line_MHz": 4.55}, "Bi": {"Vzz_1e21_V_per_m2": -14.4, "asymmetry": 0.73, "Vzz_axis": "towards a neighbouring O", "isotope": "209Bi", "quadrupole_coupling_size_MHz": 147, "highest_NQR_line_MHz": 23.3}, "Mn": {"Vzz_1e21_V_per_m2": -1.07, "asymmetry": 0.84, "isotope": "55Mn", "quadrupole_coupling_size_MHz": 8.56, "highest_NQR_line_MHz": 2.32}, "Sb": {"Vzz_1e21_V_per_m2": -5.57, "asymmetry": 0.34, "isotope": "121Sb", "quadrupole_coupling_size_MHz": 73.2, "highest_NQR_line_MHz": 21.5}, "O1": {"Vzz_1e21_V_per_m2": 7.68, "asymmetry": 0.8, "isotope": "17O", "quadrupole_coupling_size_MHz": 4.75, "highest_NQR_line_MHz": 1.3}, "O2": {"Vzz_1e21_V_per_m2": 7.06, "asymmetry": 0.63, "isotope": "17O", "quadrupole_coupling_size_MHz": 4.37, "highest_NQR_line_MHz": 1.23}, "O3": {"Vzz_1e21_V_per_m2": -7.12, "asymmetry": 0.79, "isotope": "17O", "quadrupole_coupling_size_MHz": 4.41, "highest_NQR_line_MHz": 1.21}, "O4": {"Vzz_1e21_V_per_m2": 9.16, "asymmetry": 0.05, "isotope": "17O", "quadrupole_coupling_size_MHz": 5.67, "highest_NQR_line_MHz": 1.7}, "O5": {"Vzz_1e21_V_per_m2": 7.48, "asymmetry": 0.65, "isotope": "17O", "quadrupole_coupling_size_MHz": 4.63, "highest_NQR_line_MHz": 1.3}, "O6": {"Vzz_1e21_V_per_m2": 6.29, "asymmetry": 0.98, "isotope": "17O", "quadrupole_coupling_size_MHz": 3.89, "highest_NQR_line_MHz": 1.03}}}, "ground_state": {"method": "r²SCAN+U", "program": "dft", "energy_above_hull_meV_per_atom": 1, "magnetic_order": "antiferromagnetic"}, "notes_on_the_results": {"notes": ["By Löwdin's projections, Bi's p orbital along the axis of Vzz holds 0.57 electrons, and the two across it 0.52 each on average. These counts move charge from anions to cations, so they compare only between sites with like neighbours, and to about 0.03 electron. In our tests an imbalance of under 0.2 electron followed the gradient poorly.", "Where the asymmetry is near 1, Vzz's sign and axis say little.", "The remaining notes are on the crystal's structure and ground state.", "The ground state's band edges weren't searched for again with spin–orbit coupling, so its gap with that may be too wide."]}, "run_times": {"this_property": ["r²SCAN+U single point with electric field gradients (40 atoms, 96 k-points, spin-polarised, 800 eV cutoff): 5.1 min on 16 vCPUs (AMD EPYC).", "r²SCAN+U single point (40 atoms, 96 k-points, spin-polarised): 1.8 min on 16 vCPUs (AMD EPYC).", "Together these used 1.8 vCPU-hours."]}}